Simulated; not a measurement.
{"title": "The binding of Ti–P pairs in Al", "host": {"structure": "face-centred cubic", "space_group": "Fm-3m (225)", "sites_in_the_supercell": 108, "its_shortest_side_Å": 12.0}, "method": "Plane-wave PAW DFT in VASP 6.6.1, at 0 K and with no zero-point energy, in one periodic supercell of the ideal crystal. The learned potential PET-MAD proposed starts, and r²SCAN relaxed them. PBEsol and RPBE are single points on those structures, scaled to each one's own volume, and might themselves prefer others. r²SCAN is corrected to a denser k-mesh, on which the other two ran self-consistently. All three share r²SCAN's correction for elastic images. Relaxations were at a fixed lattice, at 420 eV on a 2×2×2 shifted mesh. The pairs' began shaken, and any symmetry that they nearly ended with was then made exact. The guests' values are from final single points at 500 eV, on a 4×4×4 shifted mesh in r²SCAN, with Gaussian smearing of 0.2 eV extrapolated to none. The denser mesh is 6×6×6 shifted, with r²SCAN's density held, so VASP warns of its stress and forces, which aren't used. The potential relaxed 15 placings of the pair, and r²SCAN 3 of those: the nearest few, and the potential's lowest. So a lower form, or a bound one further apart, can have been missed. Sites are compared without the correction for images, with a replaced atom going to the bulk. Alone, Ti was first relaxed without spin, and then given a starting moment in the final point. No lone moment over 0.15 μB lasted, and the pairs ran without spin. A run with spin began with a few cycles of PBEsol+U, which aren't meant to converge, so that its moments started full. No value has a U.", "definitions": "A binding energy is the total energy of the two lone guests' cells, less that of the pair's cell and the perfect one, so it's positive where they attract. It's corrected for each cell's elastic energy with its periodic images, by point dipoles in an anisotropic continuum, from r²SCAN's stresses and stiffness in all three methods. Each guest is on the site that r²SCAN found lowest for it alone, of those listed as tried, and may shift in a pair. Only the lowest place of each sort is given, and another, such as a second kind of void, can lie within 0.03 eV. The host lacks only the atoms that the guests replace. No further vacancy, antisite or third guest takes part, and nothing precipitates, though any of those may lie far lower. Spins are collinear, with no spin–orbit coupling. A relaxation volume is that by which the free crystal would swell, and a moment is that in the atom's own sphere. A guest's neighbours are the host's atoms up to 0.35 Å beyond its nearest. A lone guest's offset of under 0.1 Å from its site may only be left from a shaken start.", "lab_check": "Pairs of two substitutional guests narrowly missed one of our marks against measurements. For five first-neighbour pairs of In in Cu and Ag, measured by perturbed angular correlation (tabulated by Baumvol et al., Phys. Rev. B 22, 5115), r²SCAN's mean error is 0.032 eV, or 29% of their mean binding, where the mark was 30%. But its mean error in their differences is 78% of the mean difference, where the mark was 70%. The sign is right in those five, and in five of six others of In in Ag (measured by Sternik and Królas). The sixth, In–Mn, attracts in the lab, while r²SCAN finds next to no binding. No other host, and no non-metal guest, was checked.", "known_errors": "The cell's size is probably the largest error. Going from 108 to 256 atoms moved r²SCAN's binding energy of the closest pair by 0.004 eV (2%) for Al–Al in Cu and 0.005 (10%) for Cu–Cu in Al, but by 0.08 (48%) for Ti–O in Al, whose greatest fell by 0.06 (60%). So one of under about 0.1 eV may be the cell's, even where the methods agree. Relaxing at the coarser settings can leave 0.02 eV, which is 20% of a weak binding of 0.1 eV. In five cases, denser meshes moved r²SCAN's by up to 0.024 eV (at most 14% of a case's largest), and the other two methods', with the shared correction, by up to 0.04 (at most 42%). In two, a higher cutoff with harder datasets moved them by up to 0.008 eV (5%). Those tests moved a lone guest's relaxation volume by up to 1.3 Å³ (20%). A harder search with the same potential, from another seed, found no lower pair in 6 of 6 cases. All these tests were in Al or Cu, but for one of the self-consistent mesh in Mo. Halving the smearing moves a binding energy by 0.005 eV on average (5% of a weak one), and by up to 0.025. No second code has repeated these values.", "host's_volume_per_atom_Å³": {"r²SCAN": 15.85, "PBEsol": 16.19, "RPBE": 16.76}, "lone_guests_in_r²SCAN": {"Ti": {"site": "in place of Al", "neighbours_Å": "12 Al at 2.80", "off_its_site_Å": 0.0, "Bader_charge": 0.92, "moment_μB": 0.0, "relaxation_volume_Å³": 0.8, "principal_elastic_dipoles_eV": [0.5, 0.5, 0.5]}, "P": {"site": "in place of Al", "other_sites_tried_eV_above_it": {"between the sites": 1.89}, "neighbours_Å": "4 Al at 2.78, 4 Al at 2.81, 4 Al at 2.83", "off_its_site_Å": 0.04, "Bader_charge": -1.78, "relaxation_volume_Å³": -1.6, "principal_elastic_dipoles_eV": [-0.9, -0.9, -0.9]}}, "pairs": [{"distance_Å": 2.57, "binding_energy_eV": {"r²SCAN": 0.179, "PBEsol": 0.175, "RPBE": 0.168}, "of_which_the_corrections_eV": {"for_images": 0.0, "r²SCAN's_to_the_densest_mesh": -0.058}, "r²SCAN": {"their_sites'_distance_Å": 2.82, "shared_neighbours": 4, "host's_largest_move_Å": 0.05, "Ti": {"neighbours_Å": "4 Al at 2.80, 6 Al at 2.81, 1 Al at 2.83", "off_its_site_Å": 0.04, "Bader_charge": 0.97}, "P": {"neighbours_Å": "4 Al at 2.72, 2 Al at 2.82, 4 Al at 2.89", "off_its_site_Å": 0.21, "Bader_charge": -1.8}}}, {"distance_Å": 4.18, "binding_energy_eV": {"r²SCAN": 0.13, "PBEsol": 0.123, "RPBE": 0.122}, "of_which_the_corrections_eV": {"for_images": 0.0, "r²SCAN's_to_the_densest_mesh": -0.032}, "r²SCAN": {"their_sites'_distance_Å": 3.99, "shared_neighbours": 4, "host's_largest_move_Å": 0.03, "Ti": {"neighbours_Å": "4 Al at 2.79, 4 Al at 2.80, 4 Al at 2.81", "off_its_site_Å": 0.01, "Bader_charge": 0.92}, "P": {"neighbours_Å": "4 Al at 2.67, 4 Al at 2.82, 4 Al at 2.94", "off_its_site_Å": 0.21, "Bader_charge": -1.92}}}, {"distance_Å": 4.66, "binding_energy_eV": {"r²SCAN": 0.04, "PBEsol": 0.045, "RPBE": 0.06}, "of_which_the_corrections_eV": {"for_images": 0.0, "r²SCAN's_to_the_densest_mesh": -0.019}, "r²SCAN": {"their_sites'_distance_Å": 4.88, "shared_neighbours": 2, "host's_largest_move_Å": 0.04, "Ti": {"neighbours_Å": "3 Al at 2.79, 2 Al at 2.80, 5 Al at 2.81, 2 Al at 2.82", "off_its_site_Å": 0.03, "Bader_charge": 0.92}, "P": {"neighbours_Å": "1 Al at 2.58, 2 Al at 2.67, 2 Al at 2.72, 2 Al at 2.82, 2 Al at 2.93", "off_its_site_Å": 0.28, "Bader_charge": -1.95}}}], "greatest_binding_energy_of_these_eV": {"r²SCAN": 0.179, "PBEsol": 0.175, "RPBE": 0.168}, "the_methods'_agreement": {"the_closest_form": "attracts in r²SCAN, PBEsol and RPBE", "each_method's_lowest_form": "attracts in r²SCAN, PBEsol and RPBE", "methods_that_prefer_another_form_than_r²SCAN's_by_over_0.02_eV": "none"}, "pairing_constant": {"about": "The number of pairs over the product of the lone guests' numbers, all three counted per host atom, in a dilute solution at equilibrium. It's summed over the listed forms that bind, each by its number of orientations, and has no vibrational or magnetic entropy, so it's good only to an order of magnitude at best. It's less sure where a lone guest rattles on its site, as F does in Cu, whose 24 orientations could as well count as one. The guests may not move fast enough to reach it.", "log10_at_100_°C": {"r²SCAN": 3.6, "PBEsol": 3.5, "RPBE": 3.4}, "log10_at_400_°C": {"r²SCAN": 2.6, "PBEsol": 2.5, "RPBE": 2.5}}, "atoms_near_r²SCAN's_lowest_pair_Å": "Ti 0.00 0.00 0.00; P 1.82 1.82 0.00; Al 1.96 -0.04 1.99; Al -0.04 1.96 1.99; Al 1.96 -0.04 -1.99; Al -0.04 1.96 -1.99; Al -2.01 1.95 0.00; Al 1.95 -2.01 0.00; Al -2.01 -0.02 1.97; Al -0.02 -2.01 1.97; Al -2.01 -0.02 -1.97; Al -0.02 -2.01 -1.97; Al -0.02 3.95 0.00; Al 3.95 -0.02 0.00; Al -2.00 -2.00 0.00; Al 1.97 3.93 1.96; Al 3.93 1.97 1.96; Al 1.97 3.93 -1.96; Al 3.93 1.97 -1.96; Al 4.00 4.00 0.00", "run_times": ["a reference's energy against its size, by r²SCAN in VASP (1 atoms): 53 s on 32 vCPUs (AMD EPYC).", "a reference's energy against its size, by PBEsol in VASP (1 atoms): 31 s on 32 vCPUs (AMD EPYC).", "a reference's energy against its size, by RPBE in VASP (1 atoms): 35 s on 32 vCPUs (AMD EPYC).", "a relaxation by r²SCAN at the quick settings, in VASP, 9 runs (108 to 109 atoms): 159 to 986 s each on 32 vCPUs (AMD EPYC, Intel Xeon).", "the strained host, for its stiffness, by r²SCAN in VASP, 6 runs (1 atoms): 191 to 357 s each on 32 vCPUs (AMD EPYC).", "tests of the perfect cell for a distortion and a moment, by r²SCAN in VASP (108 atoms): 1,274 s on 32 vCPUs (AMD EPYC).", "a single point by r²SCAN at the final settings, and on a denser mesh with its density held, in VASP, 7 runs (108 to 109 atoms): 799 to 5,480 s each on 32 vCPUs (AMD EPYC, Intel Xeon).", "a search with the learned potential PET-MAD, 6 runs: 35 to 265 s each on 8 vCPUs (AMD EPYC, Intel Xeon).", "a single point by PBEsol at the final settings, in VASP, 6 runs (108 atoms): 220 to 2,097 s each on 32 vCPUs (AMD EPYC, Intel Xeon).", "a single point by RPBE at the final settings, in VASP, 6 runs (108 atoms): 363 to 2,113 s each on 32 vCPUs (AMD EPYC, Intel Xeon)."]}